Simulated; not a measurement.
{"step": "N2H4* → NH2NH* + H*", "covered_by": "hfac*, 3 in the cell, or 1.6 a nm²", "abbreviations": {"hfac": "hexafluoroacetylacetonate, C5HO2F6"}, "face": "Ir(211)", "about": "Part of a network of reactions for the thermal atomic layer deposition of Ir on itself. The slab was cut from the crystal at rev-vdW-DF2's lattice (a = 3.859 Å), and is 8.5 Å thick, with its lowest 50% of atoms held. It has (111) terraces three atoms wide, between (100) steps. In rev-vdW-DF2's tests of this slab with Cl, CO and an adatom, a finer k-mesh than the energies' moved an energy of adsorption by up to 0.008 eV (0.4%), a wider cell (where the site was the same) by 0.009 eV (0.5%), and more held layers by 0.02 eV (1.2%), where the percentages are of those energies' mean size.", "method": "Plane-wave PAW DFT in our DFT code. rev-vdW-DF2 made the structures and vibrations, from starts that learned potentials proposed, and r²SCAN+rVV10, optB88-vdW and RPBE are single points on those structures. optB88-vdW is close kin to rev-vdW-DF2, so their agreement shows little. RPBE has no dispersion, so it binds large fragments too weakly, to the slab and to each other. A star marks what is adsorbed. Energies are electronic, with no zero-point energy unless they say so. PET-MAD ran with D3 dispersion. The slab is Ir120, with its lowest 60 atoms held, in a cell of 1.82 nm² by 27.5 Å, with a dipole correction. Its k-mesh is 2×2 shifted for structures and 2×2 shifted for energies, which are extrapolated from a Gaussian smearing of 0.2 eV. Each energy had a search for lower electronic states. rev-vdW-DF2's also tested for a magnet, and the other methods have spin only where it found one. In a bond or a structure the slab's atoms are marked (s) and the layer's (l), and z is from the slab's highest atom under the layer alone. Atoms count as bonded within 1.22 times the sum of their covalent radii plus 0.1 Å, and hollows of different stacking aren't told apart. Wavenumbers are with the slab held still, so by the reduced mass the stretch of a bond to one of its atoms is too low, by up to about half where that atom is much the lighter. The layer is held still too, so the stretch of a heavy atom's bond to one of its light atoms can be several times too low. The layer's copies are spectators, and whatever the equation names is added to them. Every structure has that same count, which stay whole on the slab but are arranged anew, and its energy is taken against the layer alone, as its own search arranged it, which needn't be the lowest way. What is added can squeeze the spectators into the rest of a small cell, which can cost more than on a wide face at this coverage. Only a metal atom that is added, bare or in a complex, may bond to spectators, and not if one of its ligands is their like. Any other bond to one counts as another species, and so as another step. Whether such a layer would form, or last at a process's temperature, isn't tested here. Each reactant and product is at its lowest found, in a cell of its own with the whole layer.", "the_layer_alone_in_rev-vdW-DF2": {"copies_by_their_bonds": {"C to 1 Ir (×2); O to 1 Ir (×2)": 2, "C to 1 Ir (×2); O to 1 Ir": 1}}, "search": "The learned potential PET-MAD began 18 scans and 40 guesses with the bonds half made, tried tops in 64 further arrangements of the spectators, and refined the lowest. DFT tried 3 of its lowest paths, and a lower one may exist. Moves between sites, of the spectators too, are taken to be faster than the step.", "known_errors": ["Against 15 barriers of small molecules on Ru, Rh, Ir and NiAl, derived from measurements (three are those of functionals that match molecular beams, one of them RPBE), the mean absolute error was 0.41 eV (46% of the mean size) in rev-vdW-DF2, 0.50 (55%) in r²SCAN+rVV10, 0.35 (39%) in optB88-vdW and 0.16 (18%) in RPBE. On average rev-vdW-DF2 put the 7 from the gas 0.56 eV (77%) too low, the 5 splittings on the surface 0.29 eV (31%) too low and the 3 recombinations 0.28 eV (22%) too high. In rev-vdW-DF2, 29 differences between them of over 0.2 eV (0.87 on average) were 58% off, and 86% had the right sign. So rev-vdW-DF2 missed our pass mark (0.2 eV and 25%, with differences under 50% off and 85% right in sign). RPBE met it. Trends between faces are barely tested. No measured case had a halogen, a precursor or a large ligand, or was on Mo or a silicide.", "That check is of clean faces. Among spectators only two values were checked, water's binding among O on Ru and CO's barrier to burning among O on Rh (with 0.44 of a layer, against the measured 0.5), and the mean absolute error was 0.18 eV (20% of the mean size) in rev-vdW-DF2, 0.33 (37%) in r²SCAN+rVV10, 0.18 (21%) in optB88-vdW and 0.27 (30%) in RPBE. These are too few for a pass.", "A lower arrangement may exist. A fragment that is no step's reactant has seldom had such a start.", "Of 161 random states and tops on covered faces, a search twice as long from another seed found one lower by over 0.1 eV for 29 (18%), by 1.12 eV at most, and only a higher one for 25. It found one for 1 of the 2 that had none.", "In 14 random cases with no spin in the narrower cells, VASP's r²SCAN+rVV10 gave the saddles' heights over their two ends within 0.008 eV of this program's on average (1.0% of their mean size), and 0.04 eV at worst."], "outcome": "The top is a saddle that was converged on DFT's forces, with a negative curvature along its mode. DFT relaxations from its two sides gave the structures before and after it. Those could stop at 0.05 eV/Å, so either may be a shelf and no true minimum.", "top_above_the_reactants_eV": {"covered": {"rev-vdW-DF2": 1.01, "r²SCAN+rVV10": 1.08, "optB88-vdW": 1.07, "RPBE": 1.03, "range": "0.07 eV, 7% of their mean size (0.07 eV without RPBE)"}, "clean": {"rev-vdW-DF2": 0.66, "r²SCAN+rVV10": 0.7, "optB88-vdW": 0.7, "RPBE": 0.75}}, "top_above_the_free_molecule_eV": {"covered": {"rev-vdW-DF2": -1.76, "r²SCAN+rVV10": -1.95, "optB88-vdW": -1.62, "RPBE": -0.9, "range": "1.05 eV, 67% of their mean size (0.33 eV without RPBE)", "signs": "agree"}, "clean": {"rev-vdW-DF2": -1.42, "r²SCAN+rVV10": -1.64, "optB88-vdW": -1.31, "RPBE": -0.48}}, "top_above_the_products_eV": {"covered": {"rev-vdW-DF2": 0.98, "r²SCAN+rVV10": 1.05, "optB88-vdW": 1.03, "RPBE": 1.07, "range": "0.09 eV, 9% of their mean size (0.07 eV without RPBE)"}, "clean": {"rev-vdW-DF2": 1.19, "r²SCAN+rVV10": 1.33, "optB88-vdW": 1.18, "RPBE": 1.14}}, "reaction_energy_eV": {"covered": {"rev-vdW-DF2": 0.04, "r²SCAN+rVV10": 0.03, "optB88-vdW": 0.04, "RPBE": -0.04, "range": "0.08 eV, of values near zero (0.01 eV without RPBE)", "signs": "differ, but only by RPBE's"}, "clean": {"rev-vdW-DF2": -0.53, "r²SCAN+rVV10": -0.63, "optB88-vdW": -0.48, "RPBE": -0.38}}, "rise_of_the_top_from_the_clean_face_eV": {"rev-vdW-DF2": -0.34, "r²SCAN+rVV10": -0.31, "optB88-vdW": -0.3, "RPBE": -0.42, "range": "0.12 eV, 35% of their mean size (0.04 eV without RPBE)", "signs": "agree"}, "rates": {"about": "By transition-state theory, at kT/h over the highest in free energy of the top and the two sides, with no tunnelling, diffusion or count of equivalent paths. Where two fragments meet, a constant is per site, and is to be multiplied by both coverages. The adsorbate's atoms vibrate harmonically on a rigid slab, with imaginary modes and those under 50 cm⁻¹ raised to that, which understates the entropy of what is loosely bound. They leave out the layer's own vibrations and the entropy of its arrangements.", "°C": [200, 300, 400], "forward": {"rev-vdW-DF2_zero_point_change_to_the_top_eV": -0.22, "rev-vdW-DF2_prefactor_over_the_top_at_300_°C_per_s": "3.4e+12", "log10_rate_constant_per_s": {"rev-vdW-DF2": [4.0, 5.6, 6.7], "r²SCAN+rVV10": [3.3, 5.0, 6.1], "optB88-vdW": [3.4, 5.1, 6.2], "RPBE": [3.8, 5.4, 6.5], "range": [0.7, 0.6, 0.6], "range_without_RPBE": [0.7, 0.6, 0.6]}}, "backward": {"rev-vdW-DF2_zero_point_change_to_the_top_eV": -0.03, "rev-vdW-DF2_prefactor_over_the_top_at_300_°C_per_s": "4.6e+12", "log10_rate_constant_per_s": {"rev-vdW-DF2": [2.6, 4.4, 5.6], "r²SCAN+rVV10": [1.7, 3.7, 5.0], "optB88-vdW": [2.0, 3.9, 5.2], "RPBE": [1.6, 3.5, 4.9], "range": [1.0, 0.9, 0.7], "range_without_RPBE": [0.9, 0.7, 0.6]}}, "from_the_gas": {"about": "Of an ideal gas that is trapped at every collision, and then either leaves or takes this step, on 15 sites a nm². It assumes a free way to where the path begins, which may be a ready hole in the layer, so the real chance may be orders of magnitude lower.", "collisions_per_site_and_s_at_10_Pa": [14000.0, 13000.0, 12000.0], "log10_chance_per_collision_if_the_way_in_is_free": {"rev-vdW-DF2": [0.0, 0.0, 0.0], "r²SCAN+rVV10": [0.0, 0.0, 0.0], "optB88-vdW": [0.0, 0.0, 0.0], "RPBE": [0.0, 0.0, 0.0], "range": [0.0, 0.0, 0.0], "range_without_RPBE": [0.0, 0.0, 0.0]}}}, "in_rev-vdW-DF2": {"apart": {"N2H4*": "N to 1 Ir (×2)", "H*": "H to 2 Ir", "NH2NH*": "N to 1 Ir (×2)"}, "along_the_path": {"before": {"eV_against_the_top_on_the_structures_mesh": -0.94, "parting_N4–H5_Å": 1.03, "bonded": "N to 1 Ir (×2)"}, "top": {"eV_against_the_top_on_the_structures_mesh": 0.0, "parting_N4–H5_Å": 1.51, "bonded": "N to 1 Ir (×2); H to 1 Ir"}, "after": {"eV_against_the_top_on_the_structures_mesh": -0.78, "parting_N4–H5_Å": 3.6, "bonded": "N to 1 Ir (×2); H to 1 Ir"}}, "at_the_top": {"bonds_to_the_slab_Å": {"N1–Ir(s)": [2.15], "N4–Ir(s)": [2.06], "H5–Ir(s)": [1.75]}, "own_bonds_Å": {"N1–H2": 1.03, "N1–H3": 1.03, "N1–N4": 1.44, "N4–H6": 1.03}, "bader_charge_e": 0.09, "bader_charges_e": {"N1": -0.66, "H2": 0.4, "H3": 0.41, "N4": -0.63, "H5": 0.17, "H6": 0.39}, "work_function_eV": {"the_layer_alone": 5.92, "with_it": 5.38}, "wavenumbers_cm-1": "1048i 131 214 322 408 480 578 657 895 919 1081 1188 1198 1280 1566 3279 3318 3364", "to_the_nearest_spectators_Å": ["H5–F(l) 2.50", "H6–O(l) 3.23", "H3–F(l) 4.71"], "structure_Å": "N1 0.00 0.00 1.95; H2 -0.60 -0.68 2.44; H3 0.87 0.14 2.48; N4 -0.70 1.25 1.74; H5 -1.83 0.71 0.90; H6 -0.84 1.78 2.61; Ir(s) 0.43 -0.61 -0.07; Ir(s) -0.12 2.06 -0.06; Ir(s) -2.05 0.30 -0.79; F(l) -3.62 -0.32 2.31; O(l) -0.97 4.95 1.98; F(l) 3.53 3.85 3.62"}}, "notes": ["Some of the clean face's values are from a cell of another width."], "doubts": ["The barrier to getting through the layer from the gas has no estimate here, and may be what limits this step."], "run_times": ["a search for a fragment's layers with the learned potential PET-MAD (218 atoms): 7,757 s on 16 vCPUs (AMD EPYC).", "anneals by molecular dynamics, and relaxations with a learned potential, and not DFT (162 atoms): 133 s on one shared H100.", "relaxations with a learned potential, and not DFT (162 atoms): 2 s on one shared H100.", "rev-vdW-DF2 relaxation of a slab in our DFT code, 4 runs (162 atoms): 438 to 728 s each on 16 vCPUs (AMD EPYC).", "rev-vdW-DF2 single point on a slab in our DFT code, with a search for lower electronic states, 4 runs (162 to 168 atoms): 148 to 1,710 s each on 16 vCPUs (AMD EPYC, Intel Xeon).", "a search for a fragment's poses with the learned potential PET-MAD (126 atoms): 364 s on 16 vCPUs (AMD EPYC).", "a search for a step's saddles with the learned potential PET-MAD, 2 runs (126 to 168 atoms): 1,216 to 2,709 s each on 16 vCPUs (AMD EPYC).", "a search for a fragment's poses among spectators with the learned potential PET-MAD (168 atoms): 864 s on 16 vCPUs (Intel Xeon).", "rev-vdW-DF2 search for a saddle and its ends in our DFT code, with the learned potential PET-MAD choosing the steps (168 atoms): 3,524 s on 16 vCPUs (AMD EPYC).", "r²SCAN+rVV10 single point on a slab in our DFT code, with a search for lower electronic states, 2 runs (162 to 168 atoms): 311 to 319 s each on 16 vCPUs (AMD EPYC).", "optB88-vdW single point on a slab in our DFT code, with a search for lower electronic states, 2 runs (162 to 168 atoms): 113 to 336 s each on 16 vCPUs (AMD EPYC, Intel Xeon).", "RPBE single point on a slab in our DFT code, with a search for lower electronic states, 2 runs (162 to 168 atoms): 130 to 266 s each on 16 vCPUs (AMD EPYC, Intel Xeon).", "rev-vdW-DF2 force constants of an adsorbate by finite differences in our DFT code (168 atoms): 1,899 s on 16 vCPUs (AMD EPYC)."]}